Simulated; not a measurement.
{"material": "amorphous SiO₂/largely crystalline HfO₂ with an oxide layer of 50% Tb and 50% Tm", "family": "dipole layers between amorphous silica and largely crystalline hafnia", "design": {"dopant": "Tb", "codopant": "Tm", "share": 50}, "added_cations_1e14_per_cm2": {"Tb": 3.63, "Tm": 3.63}, "method": "Learned potentials made this structure. NEP89 quenched the two films, and PET-MAD relaxed them, and then, with every mass set to 25 u, melted the middle of the stack at 5000 K, held it at 3200 K for 4.5 ps, cooled it to 1400 K in 9 ps and then to 100 K, and relaxed it. r²SCAN in our DFT code at 500 eV (PAW, Γ point, dipole correction) then relaxed it for up to 12 steps, towards 0.12 eV/Å. Atoms tagged 0 stayed where the potentials put them, and those tagged 2 moved as one body. The undoped stacks' and crystalline oxides' values were calculated beforehand in our DFT code, with the same PAW files. A threshold shift is the vacuum step of a blank, which is the same stack with a layer of HfO₂, less this stack's. The learned potential is poor for open 4f shells, so it melted Y in place of Tb, and only the DFT relaxation tells the two apart. There Tb is trivalent, with its 4f electrons held in the core, so their levels are left out of the gap. The learned potential is poor for open 4f shells, so it melted Lu in place of Tm, and only the DFT relaxation tells the two apart. There Tm is trivalent, with its 4f electrons held in the core, so their levels are left out of the gap.", "check_against_measurements": "This method missed its check: for six elements, differences between mean shifts were 0.32 V off, where 0.25 was allowed and predicting no change gives 0.44. That supports a large change's direction, and not its size. The other quantities are unchecked. No measured shift was compared for Tb. No measured shift was compared for Tm.", "limits": "There is no silicon channel, gate metal or fixed charge, and the layer was put at the interface by hand. The potentials have no explicit long-range electrostatics. PET-MAD's energies favour large dipoles more than r²SCAN's do, so it probably exaggerates differences between layers. The slab's free faces can set its gap. The melt's height is fixed by an assumed volume for each oxide, which the added thickness mostly repeats.", "note": "This is one small glass. Its step scatters from glass to glass by 0.6 to 1.2 V, depending on the layer, so only the mean of many is a prediction. A state's shares are as our DFT code divides it among the atoms, and another division would give other shares.", "caution": "Some of these results are doubtful; see the notes after them.", "zero_of_the_shifts": "The blank only adds HfO₂ to HfO₂, which should shift nothing, yet its vacuum step lies 0.26 ± 0.05 V from that of the stack with no layer, for an unknown cause. So the zero of these shifts is unsure by about that much, and those from the blank were mostly more negative than the measured ones.", "threshold_shift_of_all_cells_V": {"mean": -0.295, "standard_error": 0.077, "cells": 128, "mean_from_the_stack_with_no_layer": -0.03}, "r2SCAN": {"vacuum_step_hafnia_less_silica_eV": -2.452, "slab_gap_eV": 3.358, "highest_filled_state_shares": {"Si": 0.03, "O": 0.94, "Hf": 0.0, "Tm": 0.02, "Tb": 0.01}, "lowest_empty_state_shares": {"Si": 0.0, "O": 0.39, "Hf": 0.61, "Tm": 0.0, "Tb": 0.0}, "threshold_shift_V": 0.051, "largest_force_left_eV_per_angstrom": 0.104, "dopants": {"Tb": {"effective_coordination_number": 4.76, "oxygen_bond_angstrom": 2.26, "share_of_its_oxygens_on_Si": 0.62, "share_of_its_oxygens_on_Hf": 0.31}, "Tm": {"effective_coordination_number": 5.41, "oxygen_bond_angstrom": 2.244, "share_of_its_oxygens_on_Si": 0.43, "share_of_its_oxygens_on_Hf": 0.67}}, "Si_O_Si_bridges": 39, "oxygens_on_one_Si": 18, "O_O_bonds": 0}, "structure_from_the_learned_potentials": {"cell_angstrom": [10.5, 10.5, 29.0], "elements": "Si O O O O O Si Si Si O O Si O O O O Si O Si O O Si Si O O O Si O O Si O O Si Si O Si O Si O O Si Si Si O O O O O Si O O O O O O O O O Si O O O Si O Si O Si O O O Si O Hf Hf Hf O O O O O O O O O O O O Hf Hf Hf O O Hf Hf Hf O Hf Hf O Hf Hf O O O O O Hf O O O Hf Hf O Hf O O O Hf O Hf O O O O O O O O Hf O O O O O O Hf Hf Hf O Hf O O O O O Tm Tb O O O O Tm Tm O Tb O Tb O Tm O Tb O O O", "tags": "11100010111010010101100000010100011110001100100101010010101101101001010122221122211221111112112221212121112211112111221221111222221221212221112211111111111111111111", "positions_angstrom": [[9.915, 6.607, 10.681], [9.226, 5.451, 9.747], [7.443, 1.778, 9.701], [1.648, 9.165, 5.541], [3.771, 7.743, 5.163], [7.476, 1.032, 5.804], [9.894, 0.934, 14.736], [8.667, 5.42, 8.217], [9.158, 9.538, 10.537], [10.464, 1.951, 13.623], [7.339, 8.135, 14.424], [5.131, 8.196, 5.95], [7.567, 9.759, 10.064], [7.151, 5.95, 8.097], [3.136, 3.356, 7.106], [6.269, 4.83, 16.274], [9.757, 3.975, 6.194], [5.227, 0.591, 10.164], [4.71, 3.02, 7.078], [3.236, 2.187, 10.525], [1.942, 4.185, 9.364], [0.182, 9.459, 6.157], [2.316, 7.725, 5.859], [6.136, 0.165, 7.826], [9.752, 8.157, 5.819], [8.655, 4.036, 7.383], [6.038, 0.501, 6.266], [1.955, 9.202, 11.414], [9.465, 2.635, 5.389], [2.212, 3.436, 10.796], [4.958, 1.707, 6.14], [1.26, 6.576, 5.44], [10.224, 6.617, 6.004], [2.275, 7.665, 11.064], [2.871, 4.476, 11.815], [4.79, 2.179, 10.108], [0.945, 2.68, 11.413], [5.891, 5.716, 7.108], [1.317, 1.88, 8.408], [0.708, 3.971, 6.912], [6.643, 0.418, 9.347], [2.573, 5.411, 13.12], [0.189, 0.71, 8.566], [9.818, 6.382, 7.576], [4.382, 1.636, 18.161], [0.458, 9.828, 7.732], [9.933, 0.17, 5.441], [5.665, 3.078, 11.109], [9.016, 1.282, 6.157], [3.329, 1.046, 13.58], [6.062, 6.858, 5.934], [10.226, 0.207, 10.034], [9.345, 1.273, 7.778], [4.539, 5.926, 8.0], [3.444, 7.537, 9.864], [2.402, 7.455, 7.469], [1.025, 6.739, 10.523], [9.585, 5.311, 5.266], [3.959, 1.586, 14.938], [9.54, 6.209, 12.229], [4.741, 8.423, 7.52], [9.247, 9.626, 12.128], [7.209, 2.497, 11.197], [5.104, 2.772, 8.622], [5.322, 0.541, 17.303], [5.697, 9.625, 5.443], [1.774, 3.389, 7.977], [2.626, 6.931, 12.516], [5.662, 4.224, 6.508], [8.294, 3.609, 11.353], [3.788, 7.325, 8.276], [1.157, 4.849, 13.802], [4.428, 4.623, 23.397], [7.928, 9.875, 23.416], [6.178, 1.958, 22.301], [7.928, 0.843, 22.023], [2.803, 4.59, 19.901], [9.777, 7.547, 15.887], [6.18, 8.581, 23.785], [4.429, 3.37, 21.813], [7.932, 8.625, 21.83], [8.511, 4.142, 14.24], [5.391, 9.686, 18.228], [6.176, 5.77, 23.83], [6.175, 0.524, 23.837], [1.028, 7.66, 17.936], [0.53, 0.103, 19.196], [0.675, 9.014, 16.219], [2.643, 5.895, 18.372], [4.251, 4.298, 15.844], [4.29, 7.124, 18.149], [4.428, 0.842, 22.015], [1.032, 3.518, 19.756], [2.359, 0.872, 18.407], [4.428, 9.877, 23.412], [0.928, 0.844, 22.016], [0.928, 4.624, 23.403], [9.501, 1.253, 18.174], [4.43, 8.622, 21.829], [9.695, 6.312, 17.776], [7.927, 4.622, 23.401], [3.762, 5.262, 14.211], [2.678, 0.527, 23.833], [6.001, 4.667, 19.801], [8.1, 2.74, 17.941], [2.892, 2.633, 15.694], [2.68, 7.213, 22.31], [9.675, 3.331, 23.776], [6.194, 7.648, 20.132], [9.719, 10.001, 16.995], [4.497, 3.289, 19.632], [1.078, 8.752, 19.718], [9.681, 8.583, 23.786], [7.952, 8.641, 19.675], [6.19, 2.202, 20.199], [0.598, 5.246, 18.863], [7.929, 6.098, 22.017], [9.677, 1.961, 22.305], [4.456, 0.351, 15.909], [9.68, 7.214, 22.311], [2.68, 5.771, 23.83], [2.635, 7.38, 20.141], [9.728, 7.763, 20.058], [2.284, 5.141, 16.558], [2.638, 2.129, 20.143], [2.679, 3.331, 23.768], [0.924, 3.371, 21.819], [9.679, 0.526, 23.837], [2.678, 1.96, 22.299], [7.928, 3.371, 21.816], [9.719, 4.972, 16.403], [9.678, 5.771, 23.831], [0.93, 6.096, 22.017], [9.66, 2.494, 20.071], [0.929, 8.621, 21.829], [7.737, 3.554, 19.723], [0.928, 9.878, 23.412], [6.179, 7.213, 22.309], [6.177, 3.329, 23.77], [4.393, 8.516, 19.582], [8.286, 5.33, 18.885], [2.898, 9.874, 19.68], [4.43, 6.096, 22.012], [2.678, 8.583, 23.783], [2.156, 10.058, 16.987], [7.463, 3.043, 15.765], [1.542, 0.584, 12.419], [4.298, 4.498, 17.928], [9.383, 8.023, 10.072], [9.796, 1.915, 16.071], [5.264, 2.651, 15.024], [9.88, 3.805, 12.557], [6.211, 5.957, 18.151], [8.416, 0.28, 14.625], [8.735, 6.332, 14.32], [6.812, 0.815, 16.757], [7.34, 9.91, 12.926], [7.19, 1.388, 12.361], [0.847, 3.747, 15.726], [8.25, 10.444, 19.134], [7.769, 9.255, 16.226], [7.85, 7.666, 17.867], [0.529, 10.22, 14.583], [0.968, 2.409, 18.032]]}, "structure_after_r2SCAN": {"cell_angstrom": [10.5, 10.5, 29.0], "elements": "Si O O O O O Si Si Si O O Si O O O O Si O Si O O Si Si O O O Si O O Si O O Si Si O Si O Si O O Si Si Si O O O O O Si O O O O O O O O O Si O O O Si O Si O Si O O O Si O Hf Hf Hf O O O O O O O O O O O O Hf Hf Hf O O Hf Hf Hf O Hf Hf O Hf Hf O O O O O Hf O O O Hf Hf O Hf O O O Hf O Hf O O O O O O O O Hf O O O O O O Hf Hf Hf O Hf O O O O O Tm Tb O O O O Tm Tm O Tb O Tb O Tm O Tb O O O", "tags": "11100010111010010101100000010100011110001100100101010010101101101001010122221122211221111112112221212121112211112111221221111222221221212221112211111111111111111111", "positions_angstrom": [[9.918, 6.693, 10.616], [9.253, 5.476, 9.743], [7.399, 1.811, 9.733], [1.648, 9.165, 5.541], [3.771, 7.743, 5.163], [7.476, 1.032, 5.804], [9.928, 1.106, 14.571], [8.667, 5.42, 8.217], [9.157, 9.576, 10.518], [10.444, 2.116, 13.443], [7.352, 8.276, 14.39], [5.131, 8.196, 5.95], [7.553, 9.818, 10.099], [7.151, 5.95, 8.097], [3.136, 3.356, 7.106], [6.346, 5.021, 16.085], [9.757, 3.975, 6.194], [5.187, 0.6, 10.155], [4.71, 3.02, 7.078], [3.181, 2.221, 10.499], [1.985, 4.266, 9.301], [0.182, 9.459, 6.157], [2.316, 7.725, 5.859], [6.136, 0.165, 7.826], [9.752, 8.157, 5.819], [8.655, 4.036, 7.383], [6.038, 0.501, 6.266], [1.936, 9.309, 11.292], [9.465, 2.635, 5.389], [2.232, 3.543, 10.736], [4.958, 1.707, 6.14], [1.26, 6.576, 5.44], [10.224, 6.617, 6.004], [2.265, 7.771, 10.988], [2.926, 4.575, 11.736], [4.744, 2.185, 10.098], [0.912, 2.852, 11.289], [5.891, 5.716, 7.108], [1.317, 1.88, 8.408], [0.708, 3.971, 6.912], [6.613, 0.45, 9.35], [2.617, 5.544, 13.011], [0.189, 0.71, 8.566], [9.818, 6.382, 7.576], [4.489, 1.894, 17.966], [0.458, 9.828, 7.732], [9.933, 0.17, 5.441], [5.58, 3.091, 11.118], [9.016, 1.282, 6.157], [3.291, 1.259, 13.435], [6.062, 6.858, 5.934], [10.225, 0.254, 10.043], [9.345, 1.273, 7.778], [4.539, 5.926, 8.0], [3.463, 7.582, 9.849], [2.402, 7.455, 7.469], [1.024, 6.819, 10.469], [9.585, 5.311, 5.266], [3.963, 1.795, 14.77], [9.538, 6.326, 12.167], [4.741, 8.423, 7.52], [9.257, 9.63, 12.105], [7.134, 2.555, 11.216], [5.104, 2.772, 8.622], [5.387, 0.786, 17.091], [5.697, 9.625, 5.443], [1.774, 3.389, 7.977], [2.642, 7.064, 12.432], [5.662, 4.224, 6.508], [8.174, 3.71, 11.329], [3.788, 7.325, 8.276], [1.211, 4.996, 13.683], [4.55, 4.95, 23.222], [8.051, 10.203, 23.24], [6.3, 2.286, 22.126], [8.05, 1.171, 21.848], [2.914, 4.874, 19.727], [9.816, 7.841, 15.783], [6.302, 8.908, 23.61], [4.552, 3.697, 21.638], [8.054, 8.952, 21.655], [8.654, 4.282, 14.188], [5.504, 9.924, 17.996], [6.298, 6.098, 23.655], [6.297, 0.852, 23.662], [1.165, 7.923, 17.773], [0.652, 0.409, 19.064], [0.762, 9.253, 16.044], [2.744, 6.165, 18.193], [4.304, 4.494, 15.696], [4.403, 7.382, 17.978], [4.55, 1.17, 21.84], [1.139, 3.803, 19.578], [2.457, 1.176, 18.209], [4.55, 10.204, 23.237], [1.05, 1.171, 21.841], [1.05, 4.952, 23.228], [9.618, 1.488, 18.006], [4.553, 8.95, 21.654], [9.803, 6.61, 17.652], [8.049, 4.95, 23.226], [3.834, 5.452, 14.073], [2.8, 0.854, 23.658], [6.121, 4.927, 19.619], [8.207, 2.966, 17.77], [2.922, 2.831, 15.572], [2.802, 7.54, 22.135], [9.797, 3.658, 23.601], [6.303, 7.947, 19.979], [9.825, 10.225, 16.88], [4.611, 3.574, 19.455], [1.212, 9.046, 19.537], [9.803, 8.911, 23.611], [8.067, 8.914, 19.522], [6.296, 2.474, 20.031], [0.708, 5.538, 18.725], [8.051, 6.426, 21.842], [9.8, 2.289, 22.13], [4.488, 0.561, 15.729], [9.802, 7.541, 22.136], [2.802, 6.099, 23.655], [2.756, 7.68, 19.978], [9.857, 8.05, 19.886], [2.368, 5.336, 16.422], [2.747, 2.42, 19.964], [2.802, 3.659, 23.593], [1.046, 3.698, 21.644], [9.802, 0.854, 23.662], [2.8, 2.287, 22.124], [8.05, 3.698, 21.64], [9.83, 5.313, 16.247], [9.8, 6.099, 23.656], [1.052, 6.423, 21.842], [9.776, 2.774, 19.919], [1.051, 8.949, 21.654], [7.86, 3.804, 19.534], [1.05, 10.205, 23.236], [6.301, 7.541, 22.134], [6.299, 3.656, 23.595], [4.513, 8.791, 19.384], [8.402, 5.564, 18.704], [3.022, 10.154, 19.452], [4.552, 6.423, 21.837], [2.8, 8.911, 23.608], [2.191, 10.35, 16.827], [7.48, 3.188, 15.587], [1.532, 0.75, 12.246], [4.411, 4.764, 17.766], [9.366, 8.085, 9.983], [9.876, 2.09, 15.91], [5.268, 2.852, 14.838], [9.856, 3.982, 12.406], [6.318, 6.19, 17.947], [8.477, 0.405, 14.49], [8.787, 6.497, 14.289], [6.862, 1.095, 16.543], [7.306, 9.945, 12.831], [7.131, 1.486, 12.411], [0.857, 3.942, 15.586], [8.328, 10.706, 18.955], [7.824, 9.478, 16.131], [7.951, 7.897, 17.755], [0.596, 10.426, 14.41], [1.054, 2.708, 17.848]]}, "notes_on_the_results": {"known_limit": "Where our DFT code holds a lanthanide's 4f shell in the core, it uses pslibrary's PAW files with an added f projector. That projector was set by agreement with VASP, so a repeat in VASP isn't wholly independent. "}, "run_times": ["melt and quench of 2 cells with the learned potential PET-MAD, 64 runs (164 atoms): 1,967 to 5,433 s each on 4 vCPUs (AMD EPYC, Intel Xeon).", "r²SCAN relaxation in our DFT code, 128 runs (164 atoms): 155 to 978 s each on 16 vCPUs (AMD EPYC, Intel Xeon).", "HSE06 single point in our DFT code, 4 runs (164 atoms): 608 to 1,750 s each on 16 vCPUs (AMD EPYC, Intel Xeon)."]}